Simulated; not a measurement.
{"formula": "K4Ti3S14", "space_group": "C2/c", "property": "surface energy and band edges", "of": {"face": "(1 1 -1)", "termination": "K, with S at 1.56 Å beneath it as cut"}, "method": {"name": "r²SCAN on a slab, with HSE06 for the band edges that are marked so", "program": "dft", "known_error": "In our tests on ten faces, ionisation energies were on average 0.4 eV off in HSE06 and 0.8 in r²SCAN, and up to 1.1 and 1.7 too low (MgO), and seven faces' affinities 0.3 and 0.4 eV off on average, and up to 0.9 and 1.2; the surface energy is untested."}, "notes": ["The cut isn't flat, but goes round some atoms.", "The cut breaks 19.9 K–S (3.20 to 3.92 Å) bonds per nm², for the two new faces together.", "The slab is bare and stoichiometric. A learned potential (PET-OMat) chose its cut and starting positions, from which r²SCAN relaxed it, with its middle held. A reconstruction may have been missed.", "The remaining notes are on the crystal's structure and ground state.", "The gap in r²SCAN is typically 20 to 30% too narrow, by our tests."], "values": {"surface_energy_J_per_m2": 0.21, "ionisation_energy_eV": 3.93, "electron_affinity_eV": 2.47, "ionisation_energy_hse06_eV": 4.34, "electron_affinity_hse06_eV": 2.1, "gap_at_face_eV": 1.45, "tensile_surface_stress_averaged_over_directions_N_per_m": 0.0, "outer_atoms_move_out_from_slab_middle_A": {"K": -0.45}}, "structure": {"cell": {"a": 21.122, "b": 8, "c": 13.053, "beta": 112.45}, "sites": [["K", "8f", 0.0718, 0.2404, 0.1476], ["K", "8f", 0.2007, 0.3212, 0.6103], ["Ti", "4e", 0, 0.7363, 0.25], ["Ti", "8f", 0.1676, 0.2539, 0.9153], ["S", "8f", 0.0385, 0.3479, 0.6016], ["S", "8f", 0.0696, 0.0852, 0.9196], ["S", "8f", 0.0863, 0.4883, 0.8689], ["S", "8f", 0.0954, 0.1616, 0.706], ["S", "8f", 0.1474, 0.0503, 0.399], ["S", "8f", 0.1733, 0.481, 0.3343], ["S", "8f", 0.2208, 0.2903, 0.1031]], "relaxed_in": "r²SCAN", "starting_structure": "a calculated one from the Materials Project", "slab": {"atoms": 126, "thickness_A": 20.3, "surface_cell": {"a": 11.29, "b": 13.88, "gamma": 74.1}}}, "ground_state": {"method": "r²SCAN", "program": "dft", "energy_above_hull_meV_per_atom": 0, "magnetic_order": "none"}, "notes_on_the_results": {"notes": ["Another cut of this face gives 0.17 J/m²."]}, "run_times": {"this_property": ["The learned potential PET-OMat, first guess at the structure, which DFT may not use (42 atoms): 10 s on 4 vCPUs (Intel Xeon).", "The learned potential PET-OMat, screening and relaxations of candidate slabs, 4 runs: from 93 s (at most 128 atoms, 1 face) to 12 min (at most 128 atoms, 14 faces) on 16 vCPUs (AMD EPYC), summing to 20 min.", "r²SCAN relaxation in a fixed cell, 8 runs (cell with vacuum): from 42 s to 2.8 min (both of those: 84 atoms, 4 k-points, 6 steps) on 16 vCPUs, summing to 14 min.", "r²SCAN single point, 15 runs: from 10 s (42 atoms, 12 k-points) to 64 s (126 atoms, 4 k-points, cell with vacuum) on 16 vCPUs, summing to 8.9 min.", "r²SCAN single point with band energies, 6 runs: from 8 s (42 atoms, 9 k-points, bands at 1 k-point) to 2.7 min (126 atoms, 6 k-points, bands at 17 k-points, cell with vacuum) on 16 vCPUs (AMD EPYC), summing to 9.8 min.", "HSE06 single point with band energies (42 atoms, 9 k-points, bands at 1 k-point): 22 s on 32 vCPUs (AMD EPYC).", "HSE06 single point, 4 runs (84 atoms, 2 k-points, cell with vacuum): 2.2 to 4.1 min each on 16 vCPUs, summing to 14 min.", "Together these used 18 vCPU-hours.", "These runs were for 4 cuts of its faces together."]}}